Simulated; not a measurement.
{"formula": "TaIrS4", "space_group": "Pmn2_1", "property": "refractive index and optical absorption", "method": {"name": "r²SCAN+rVV10 by independent particles, moved to HSE06's gap, without excitons, local fields, phonons or spin–orbit coupling", "program": "dft", "known_error": "In our tests on 54 crystals with direct gaps over 1.2 eV, it missed the refractive index measured below the gap by 3% on average, while Abbe numbers were about a quarter too high, and absorption near the edge was often only half the measured."}, "notes": ["Local fields would lower the index and the absorption most for light polarised perpendicular to its layers. In our tests on four layered semiconductors, that index less the one within the layers was 0.2 to 0.6 too high, so a large birefringence may be half the real one, and a small one many times too small or of the wrong sign. If p, d or f levels of Ir form a band edge, spin–orbit coupling mixes them, which can brighten a weak or forbidden transition, though not one that parity forbids, and can shrink the spread between polarisations.", "The onsets share the error of HSE06's gap. In our tests on nine compounds of Pd, Pt or Ir without moments, none an oxide, fluoride or chloride, HSE06 missed the measured gap by 0.3 eV on average, either way.", "Coordinates of k are in the reciprocal axes of the conventional cell."], "caution": "Some of these results are doubtful; see the notes after them.", "values": {"refractive_index_at_long_wavelengths": 3.29, "electronic_permittivity": 10.8, "refractive_index_at_589_nm": 3.2, "refractive_index_at_589_nm_by_polarisation": {"along a": 2.77, "along b": 3.75, "along c": 3.02}, "birefringence_at_long_wavelengths": 0.84, "birefringence_at_589_nm": 0.983, "abbe_number": null, "onset_of_direct_absorption_at_1_per_μm_eV": 1.1, "onset_above_band_gap_eV": 0.09, "onset_of_direct_absorption_at_10_per_μm_eV": 1.63, "direct_absorption_at_589_nm_per_μm": 8.1, "efficiency_of_an_ideal_solar_cell_0.5_μm_thick_by_direct_absorption_percent": 28.8}, "structure": {"cell": {"a": 3.469, "b": 11.284, "c": 11.86}, "sites": [["Ir", "2a", 0, 0.035, 0], ["Ir", "2a", 0, 0.241, 0.4965], ["Ta", "2a", 0, 0.551, 1.0031], ["Ta", "2a", 0, 0.7567, 0.4957], ["S", "2a", 0, 0.0581, 0.3953], ["S", "2a", 0, 0.1886, 0.8607], ["S", "2a", 0, 0.3493, 0.1088], ["S", "2a", 0, 0.393, 0.6378], ["S", "2a", 0, 0.5549, 0.3911], ["S", "2a", 0, 0.7, 0.8667], ["S", "2a", 0, 0.8523, 0.1006], ["S", "2a", 0, 0.9076, 0.6304]], "relaxed_in": "r²SCAN+rVV10", "starting_structure": "a guess, made by putting other elements into another crystal's structure, and relaxing or resizing it with learned potentials"}, "ground_state": {"method": "r²SCAN+rVV10", "program": "dft", "energy_above_hull_meV_per_atom": 0, "magnetic_order": "none"}, "notes_on_the_results": {"notes": ["Every transition is moved up by 0.50 eV, which makes the least direct gap 1.06 eV, as in HSE06. The band gap in HSE06 is 1.01 eV, and without phonons nothing is absorbed between the two.", "The transition across r²SCAN+rVV10's least direct gap, at the zone-boundary point k = (0, 0.5, 0), is forbidden or nearly so: its Kane energy 2|p|²/m is under 0.01 eV. The first transition at that point whose mean Kane energy is 1 eV or more lies 0.52 eV higher.", "Some polarisation reaches 1 per μm at 1.08 eV, and at 1.48 eV all of them do, a spread of 0.39 eV. By axis, it is first reached at 1.08 eV along a, 1.48 eV along b and 1.19 eV along c.", "Up to 8 eV, the mean ε₂, smoothed, has peaks of 5.5 at 1.8 eV, 13 at 4.1 eV and 9.4 at 6.0 eV.", "Light of 589 nm lies above the direct gap, so the index there is the real part of a complex one, which we haven't tested and which can change fast with the wavelength. The mean index rises by 0.5111 from 656 to 486 nm, for an Abbe number of 4.3, which doesn't count, since the crystal absorbs at or near those wavelengths.", "Sunlight (AM1.5G) offers 47.8 mA/cm² above the band gap of 1.01 eV, of which a film 500 nm thick on a mirror, with no reflection at its front, absorbs 43.7. With only the radiative loss of a perfect absorber with that gap, a film's efficiency would be 28.8%.", "The remaining notes are on the crystal's structure and ground state.", "At its size, the gap in r²SCAN+rVV10 is typically 20 to 40% too narrow, by our tests, and can be under half the real one."]}, "run_times": {"this_property": ["HSE06 single point with band energies (24 atoms, 32 k-points, bands at 1 k-point): 64 s on 32 vCPUs (AMD EPYC).", "HSE06 single point (24 atoms, 32 k-points): 2.0 min on 32 vCPUs (AMD EPYC).", "r²SCAN+rVV10 single point with independent-particle optics, 2 runs (24 atoms, 90 k-points): 50 s (1 k-point for the optics, 74 empty bands) and 9.4 min (130 empty bands) on 16 vCPUs (AMD EPYC).", "Together these used 4.4 vCPU-hours."]}}